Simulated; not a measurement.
{"formula": "TaWO4", "space_group": "Cmmm", "property": "surface energy and band edges", "of": {"face": "(1 1 1)", "termination": "2 O, with TaW at 0.79 Å beneath it as cut"}, "method": {"name": "r²SCAN+U (U = 3 eV on W) on a slab, with HSE06 for the band edges that are marked so", "program": "dft", "known_error": "Magnets with a gap are untested, and on ten faces of other crystals ionisation energies were on average 0.8 eV too low in r²SCAN and 0.4 eV off in HSE06, and up to 1.7 and 1.1 too low. No slab in those tests had a U."}, "notes": ["The slab was started in the crystal's magnetic order, and no other was tried at the face.", "The moments are sizes, for each element's outermost atoms, however deep those lie. Each is within a sphere whose radius is about 0.4 of its atom's shortest bond, so a change in that bond at the face changes the value by that alone.", "The cut breaks 7.3 Ta–O (2.01 Å) and 7.3 W–O (2.12 Å) bonds per nm², for the two new faces together.", "With a U, the d or f electrons at a face may have several states, and no other was sought.", "The slab is bare and stoichiometric. A learned potential (PET-OMat) chose its cut and starting positions, from which r²SCAN+U relaxed it, with its middle held. A reconstruction may have been missed.", "The values leave out spin–orbit coupling.", "The remaining notes are on the crystal's structure and ground state.", "The gap in r²SCAN+U may be too narrow, but a U on Mo or W can also open a gap in a crystal that is really a metal.", "The magnetic orders were compared without spin–orbit coupling, which is strong on W, and can change which is lowest.", "r²SCAN+U can choose the wrong magnetic order, or give one to a crystal that really has none."], "caution": "The crystal's structure or ground state is in some doubt; see the notes after the results.", "values": {"surface_energy_J_per_m2": 1.56, "ionisation_energy_eV": 4.66, "electron_affinity_eV": 3.95, "ionisation_energy_hse06_eV": 4.2, "electron_affinity_hse06_eV": 3.68, "gap_at_face_eV": 0.7, "tensile_surface_stress_averaged_over_directions_N_per_m": 1.4, "outer_atoms_move_out_from_slab_middle_A": {"O": {"least": -0.11, "greatest": 0.05}}, "moment_within_spheres_of_topmost_atoms_μB": {"W": 1.33}, "their_moment_within_spheres_in_the_crystal_μB": {"W": 1.46}}, "structure": {"cell": {"a": 6.777, "b": 6.823, "c": 3.116}, "sites": [["Ta", "2a", 0, 0, 0], ["W", "2c", 0.5, 0, 0.5], ["O", "4g", 0.2888, 0, 0], ["O", "4j", 0, 0.1869, 0.5]], "relaxed_in": "r²SCAN+U (U = 3 eV on W)", "starting_structure": "a calculated one from the Alexandria database", "slab": {"atoms": 72, "thickness_A": 15.7, "surface_cell": {"a": 4.81, "b": 11.46, "gamma": 89.7}}}, "ground_state": {"method": "r²SCAN+U", "program": "dft", "energy_above_hull_meV_per_atom": 76, "magnetic_order": "antiferromagnetic"}, "notes_on_the_results": {"notes": ["The remaining notes are on the crystal's structure and ground state.", "The lowest calculated mixture of competing phases rests on the fitted energy of W, with which that metal's compounds are usually off by 0.1 eV for each of its atoms, and seldom by over 0.3. Alloys and other metal-rich compounds of W are left out in r²SCAN+U, and one of them might lower the mixture.", "A U works against bonds between atoms of Mo or W, and favours moments in their place. In this crystal, atoms of Mo or W have moments, and their polyhedra share edges or faces. Not all such neighbours really bond. But if these do, their moments, their couplings and the gap may be false, and a form with shorter bonds may be more stable. An oxide may also seem much more stable than it is: of 36 with such moments, the U lowered the energy above the hull in 28, and by over 100 meV per atom in 11."]}, "run_times": {"this_property": ["The learned potential PET-OMat, first guess at the structure, which DFT may not use (12 atoms): 7 s on 4 vCPUs (AMD EPYC).", "The learned potential PET-OMat, screening and relaxations of candidate slabs, 3 runs (at most 96 atoms): from 69 s (1 face) to 8.7 min (13 faces) on 16 vCPUs, summing to 11 min.", "r²SCAN+U relaxation in a fixed cell, 7 runs (spin-polarised, cell with vacuum): from 71 s (48 atoms, 10 k-points, 7 steps) to 5.5 min (72 atoms, 36 k-points, 7 steps) on 16 vCPUs (Intel Xeon), summing to 17 min.", "r²SCAN+U single point, 10 runs (spin-polarised): from 30 s (48 atoms, 9 k-points, cell with vacuum) to 4.0 min (72 atoms, 72 k-points, cell with vacuum) on 16 vCPUs (Intel Xeon), summing to 18 min.", "r²SCAN+U single point, 2 runs (12 atoms, spin-polarised): 38 s (250 k-points) and 78 s (234 k-points) on 4 vCPUs (Intel Xeon).", "r²SCAN+U single point with band energies, 2 runs (72 atoms, spin-polarised, cell with vacuum): 99 s (25 k-points, bands at 16 k-points) and 4.8 min (18 k-points, bands at 22 k-points) on 16 vCPUs (Intel Xeon).", "r²SCAN+U single point with band energies, 2 runs (12 atoms, bands at 1 k-point, spin-polarised): 17 s (54 k-points) and 31 s (180 k-points) on 4 vCPUs (Intel Xeon).", "HSE06 single point with band energies (12 atoms, 54 k-points, bands at 8 k-points, spin-polarised): 63 s on 16 vCPUs (Intel Xeon).", "PBEsol+U single point (12 atoms, 3×3×3 k-mesh, spin-polarised): 9 s on 4 vCPUs (Intel Xeon).", "HSE06 single point, 4 runs (spin-polarised): from 40 s (12 atoms, 54 k-points) to 14 min (48 atoms, 12 k-points, cell with vacuum) on 16 vCPUs (Intel Xeon), summing to 29 min.", "Together these used 22 vCPU-hours.", "These runs were for 3 cuts of its faces together."]}}